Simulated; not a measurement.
{"formula": "Rb2SnTeSe2", "space_group": "P-1", "property": "orbital make-up of the electronic states", "method": {"name": "r²SCAN+rVV10, with Löwdin's projections of the states", "program": "our DFT code", "known_error": "In our tests on 61 crystals, our DFT code and VASP agreed within 0.05 eV on a centre and 1 point on a share nine times in ten, but another choice of orbitals often changes a share by 10 to 60% of itself, and typically moves a centre by 0.1 eV, or by 0.3 for an early metal's d and 0.7 for a metal's p."}, "notes": ["Our DFT code projects the states on free atoms' orbitals, made orthogonal by Löwdin's method, and our own script averages over energy, so counts and shares are approximate.", "A shell's centre is the mean energy of the middle 80% of its filled states, over all its element's atoms, and its marks are the means around their 10% and 90% points. Its count includes its share of the bonds, so a formally empty shell has one too.", "Energies are from the valence-band top, and states are counted down to −17 eV. A shell may have gaps between its marks, so its centre is a mean and needn't be a level. Weight in a distant band can pull a mark far out, and the centre too.", "The shares of the highest filled and the lowest empty state are means over any states that are degenerate with them. Those within 0.3 eV can differ, since a flatter band nearby can outweigh that state.", "The rest of the states lies in shells that aren't named, such as most elements' outer s, or in no orbital, as between the atoms. Most metals' empty p shells aren't projected on, so their neighbours' counts and shares take in part of that weight.", "These states are calculated without spin–orbit coupling, which would split Rb 4p, Se 4p, Sn 5p and Te 5p.", "The remaining notes are on the crystal's structure and ground state.", "The gap in r²SCAN+rVV10 is typically 20 to 30% too narrow, by our tests."], "values": {"filled_shells": {"Rb 4p": {"electrons_per_atom": 6.0, "centre_eV": -10.55, "lower_mark_eV": -10.7, "upper_mark_eV": -10.3}, "Sn 5s": {"electrons_per_atom": 1.3, "centre_eV": -7.64, "lower_mark_eV": -12.9, "upper_mark_eV": -5.8}, "Sn 5p": {"electrons_per_atom": 2.1, "centre_eV": null, "lower_mark_eV": null, "upper_mark_eV": -1.9}, "Te 5s": {"electrons_per_atom": 1.8, "centre_eV": -9.7, "lower_mark_eV": -10.8, "upper_mark_eV": -6.3}, "Te 5p": {"electrons_per_atom": 4.8, "centre_eV": -0.89, "lower_mark_eV": -3.1, "upper_mark_eV": -0.2}, "Se 4p": {"electrons_per_atom": 4.8, "centre_eV": -1.64, "lower_mark_eV": -4.3, "upper_mark_eV": -0.5}}, "shares_within_0.3_eV_of_the_valence_band_top_percent": {"Te 5p": 76, "Se 4p": 20, "Sn 5p": 1, "the rest": 3}, "shares_within_0.3_eV_of_the_conduction_band_bottom_percent": {"Se 4p": 35, "Sn 5s": 31, "Te 5p": 17, "Sn 5p": 4, "Te 5s": 1, "the rest": 12}, "shares_of_the_highest_filled_state_percent": {"Te 5p": 87, "Se 4p": 11, "the rest": 2}, "shares_of_the_lowest_empty_state_percent": {"Se 4p": 33, "Sn 5s": 32, "Te 5p": 14, "Sn 5p": 6, "Te 5s": 1, "the rest": 14}}, "structure": {"cell": {"a": 7.321, "b": 8.022, "c": 9.195, "alpha": 74.8, "beta": 70.49, "gamma": 64.69}, "sites": [["Rb", "2i", 0.0849, 0.2083, 0.1288], ["Rb", "2i", 0.3105, 0.5652, 0.3419], ["Sn", "2i", 0.3679, 0.0575, 0.6906], ["Te", "2i", 0.3913, 0.7828, 0.9333], ["Se", "2i", 0.167, 0.3877, 0.7282], ["Se", "2i", 0.2586, 0.9739, 0.4827]], "relaxed_in": "r²SCAN+rVV10", "starting_structure": "a calculated one from the Open Quantum Materials Database"}, "ground_state": {"method": "r²SCAN+rVV10", "program": "our DFT code", "energy_above_hull_meV_per_atom": 5, "magnetic_order": "none"}, "notes_on_the_results": {"notes": ["Part of Sn 5p lies far down, among the s bands, which pull its lower mark down to −12.1 eV, and can pull its centre too, which comes out at −4.49 eV, so neither is given as a value.", "The highest energy at which Rb 4p holds most of the states is −10.33 eV, and the next band begins 0.30 eV above that."]}, "run_times": {"this_property": ["Our DFT code, r²SCAN+rVV10 single point with density of states (12 atoms, 48 k-points, 504-point k-mesh for the density of states): 89 s on 16 vCPUs (Intel Xeon)."]}}